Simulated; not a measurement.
{"series": "Decomposition of AlI2(L) in the gas", "what_changes": "the ligand L", "about": "These values are gathered from the members' own records, and the series may have further members that aren't given here. A pair of members is compared in the methods that have both. The methods disagree on it if two put it in opposite orders, each by more than any stated margin, and it's otherwise too close to tell if one is within that margin. Signs are counted likewise. A percentage is null where the mean size is within the margin. Agreement between methods doesn't show that they're right.", "quantities": [{"quantity": "log10 of the forward rate per second of the first step of decomposition, or of a ceiling on it, at 300 °C", "methods_and_checks": ["Single points in Gaussian bases in the DFT code, on PBE0-D3(BJ) structures, for the single steps that a search with the learned potential OrbMol-v2 found likeliest. Saddles have transition-state theory's rates, and bonds that break without one a ceiling, from rejoining at every collision. The rates are for 10 Pa of the vapour in 100 Pa of N2, and are forward ones alone, so less is lost where the products rejoin. Surfaces, chains and routes of several steps aren't counted, and can be far faster. Against 5 measured rates of silanes' and aluminium alkyls' eliminations at high pressure, the rates were off by a mean factor of 18.1 in ωB97M-V, 19.8 in PBE0-D3(BJ) and 86.0 in r²SCAN-D4. As free-energy barriers, in ωB97M-V, 8 differences between them of over 0.2 eV (0.68 on average) were 29% off, and 100% had the right sign. So ωB97M-V missed our pass mark (tenfold, with differences under 50% off and 85% right in sign). No transition metal's rate was checked, nor the slowing at low pressure."], "members": [{"member": "Al(C2H5)I2", "note": "In ωB97M-V at 300 °C the fastest is Al(C2H5)I2 → AlHI2 + C2H4, which has the rate of its saddle. It's for single molecules, with no oligomer counted.", "ωB97M-V": -1.1, "PBE0-D3(BJ)": -0.6, "r²SCAN-D4": 0.3, "ωB97M(2)": -1.5, "CCSD(T)": -1.3}, {"member": "Al(CH2CHCH2)I2", "note": "In ωB97M-V at 300 °C the fastest is Al(CH2CHCH2)I2 → AlHI2 + CH2CCH2, which has the rate of its saddle. It's for single molecules, with no oligomer counted. Its own record has doubts.", "ωB97M-V": -4.1, "PBE0-D3(BJ)": -3.6, "r²SCAN-D4": -2.5, "ωB97M(2)": -4.6, "CCSD(T)": -4.5}, {"member": "Al(CH3)I2", "note": "In ωB97M-V at 300 °C the fastest is Al(CH3)I2 → AlI2 + CH3, which has only a ceiling. It's for single molecules, with no oligomer counted. Its own record has doubts.", "ωB97M-V": -13.4, "PBE0-D3(BJ)": -11.7, "r²SCAN-D4": -10.6, "ωB97M(2)": -13.3, "CCSD(T)": -12.8}, {"member": "Al(CH3CH(CH2)CH3)I2", "note": "In ωB97M-V at 300 °C the fastest is Al(CH3CH(CH2)CH3)I2 → AlHI2 + CH3C(CH2)CH3, which has the rate of its saddle. It's for single molecules, with no oligomer counted.", "ωB97M-V": 2.1, "PBE0-D3(BJ)": 2.7, "r²SCAN-D4": 3.6, "ωB97M(2)": 1.7, "CCSD(T)": 1.6}, {"member": "Al(CH3CH(CH3)O)I2", "note": "In ωB97M-V at 300 °C the fastest is Al(CH3CH(CH3)O)I2 → AlHI2 + CH3C(CH3)O, which has the rate of its saddle. It's for single molecules, with no oligomer counted.", "ωB97M-V": 1.8, "PBE0-D3(BJ)": 2.0, "r²SCAN-D4": 2.1, "ωB97M(2)": 1.4, "CCSD(T)": 0.9}, {"member": "Al(CH3O)I2", "note": "In ωB97M-V at 300 °C the fastest is Al(CH3O)I2 → AlHI2 + HCHO, which has the rate of its saddle. It's for single molecules, with no oligomer counted.", "ωB97M-V": -3.9, "PBE0-D3(BJ)": -3.9, "r²SCAN-D4": -3.7, "ωB97M(2)": -4.1, "CCSD(T)": -4.3}, {"member": "Al(EtCp)I2", "note": "In ωB97M-V at 300 °C the fastest is Al(EtCp)I2 → AlHI2 + cyclo[C(CHCH3)CHCHCHCH], which has only a ceiling. It's for single molecules, with no oligomer counted. Its own record has doubts.", "ωB97M-V": -5.0, "PBE0-D3(BJ)": -3.7, "r²SCAN-D4": -2.0, "ωB97M(2)": -4.5, "CCSD(T)": -4.2}, {"member": "Al(Me-amd)I2", "note": "In ωB97M-V at 300 °C the fastest is Al(Me-amd)I2 → Al(CH3)I2 + CH3NCNCH3, which has only a ceiling. It's for single molecules, with no oligomer counted. Its own record has doubts.", "ωB97M-V": -9.9, "PBE0-D3(BJ)": -9.2, "r²SCAN-D4": -7.9, "ωB97M(2)": -10.0, "CCSD(T)": -9.9}, {"member": "Al(MeCp)I2", "note": "In ωB97M-V at 300 °C the fastest is Al(MeCp)I2 → AlHI2 + cyclo[C(CH2)CHCHCHCH], which has only a ceiling. It's for single molecules, with no oligomer counted.", "ωB97M-V": -7.4, "PBE0-D3(BJ)": -6.2, "r²SCAN-D4": -4.7, "ωB97M(2)": -6.9, "CCSD(T)": -6.3}, {"member": "Al(N(CH3)2)I2", "note": "In ωB97M-V at 300 °C the fastest is Al(N(CH3)2)I2 → AlHI2 + CH3NCH2, which has the rate of its saddle. It's for single molecules, with no oligomer counted.", "ωB97M-V": -1.7, "PBE0-D3(BJ)": -1.2, "r²SCAN-D4": -0.4, "ωB97M(2)": -2.1, "CCSD(T)": -1.9}, {"member": "Al(acac)I2", "note": "In ωB97M-V at 300 °C the fastest is Al(acac)I2 → Al(CH3)I2 + CH3C(O)CHCO, which has only a ceiling. It's for single molecules, with no oligomer counted. Its own record has doubts.", "ωB97M-V": -12.4, "PBE0-D3(BJ)": -11.7, "r²SCAN-D4": -10.8, "ωB97M(2)": -12.4, "CCSD(T)": -12.6}, {"member": "Al(dmap)I2", "note": "In ωB97M-V at 300 °C the fastest is Al(dmap)I2 → Al(CH3N(CH2)CH3)I2 + CH3CHO, which has the rate of its saddle. It's for single molecules, with no oligomer counted.", "ωB97M-V": -9.6, "PBE0-D3(BJ)": -8.4, "r²SCAN-D4": -5.4, "ωB97M(2)": -10.1, "CCSD(T)": -10.1}, {"member": "Al(hfac)I2", "note": "In ωB97M-V at 300 °C the fastest is Al(hfac)I2 → Al(hfac)I + I, which has only a ceiling. It's for single molecules, with no oligomer counted.", "ωB97M-V": -7.8, "PBE0-D3(BJ)": -8.5, "r²SCAN-D4": -8.3, "ωB97M(2)": -9.3, "CCSD(T)": -8.3}, {"member": "Al(iPr-amd)I2", "note": "In ωB97M-V at 300 °C the fastest is Al(iPr-amd)I2 → AlHI2 + CH3CH(CH3)NC(CH3)NC(CH3)CH3, which has only a ceiling. It's for single molecules, with no oligomer counted.", "ωB97M-V": -7.7, "PBE0-D3(BJ)": -7.9, "r²SCAN-D4": -5.7, "ωB97M(2)": -7.7, "CCSD(T)": -7.6}, {"member": "AlBrI2", "note": "In ωB97M-V at 300 °C the fastest is AlBrI2 → AlBrI + I, which has only a ceiling. It's for single molecules, with no oligomer counted.", "ωB97M-V": -15.6, "PBE0-D3(BJ)": -15.5, "r²SCAN-D4": -15.1, "ωB97M(2)": -16.4, "CCSD(T)": -16.3}, {"member": "AlCpI2", "note": "In ωB97M-V at 300 °C the fastest is AlCpI2 → AlI2 + Cp, which has only a ceiling. It's for single molecules, with no oligomer counted. Its own record has doubts.", "ωB97M-V": -10.3, "PBE0-D3(BJ)": -9.1, "r²SCAN-D4": -7.7, "ωB97M(2)": -10.3, "CCSD(T)": -9.7}, {"member": "AlFI2", "note": "In ωB97M-V at 300 °C the fastest is AlFI2 → AlFI + I, which has only a ceiling. It's for single molecules, with no oligomer counted.", "ωB97M-V": -16.2, "PBE0-D3(BJ)": -16.0, "r²SCAN-D4": -15.8, "ωB97M(2)": -16.8, "CCSD(T)": -16.9}, {"member": "AlHI2", "note": "In ωB97M-V at 300 °C the fastest is AlHI2 → AlI + HI, which has the rate of its saddle. It's for single molecules, with no oligomer counted.", "ωB97M-V": -10.8, "PBE0-D3(BJ)": -8.8, "r²SCAN-D4": -8.5, "ωB97M(2)": -11.1, "CCSD(T)": -10.2}], "agreement": {"margin": 0.5, "all methods": {"on_each_member's_sign": {"agree": 16, "disagree": 0, "too_close_to_tell": 2}, "on_each_pair's_order": {"agree": 133, "disagree": 3, "too_close_to_tell": 17}}, "PBE0-D3(BJ) against ωB97M-V": {"on_each_member's_sign": {"agree": 18, "disagree": 0}, "on_each_pair's_order": {"agree": 136, "disagree": 0, "too_close_to_tell": 17}, "mean_difference": 0.65, "mean_absolute_difference_as_percent_of_the_mean_size": 9.6, "mean_absolute_difference_in_changes_between_members_as_percent_of_their_mean_size": 12.3}, "r²SCAN-D4 against ωB97M-V": {"on_each_member's_sign": {"agree": 16, "disagree": 0, "too_close_to_tell": 2}, "on_each_pair's_order": {"agree": 137, "disagree": 3, "too_close_to_tell": 13}, "mean_difference": 1.66, "mean_absolute_difference_as_percent_of_the_mean_size": 21.9, "mean_absolute_difference_in_changes_between_members_as_percent_of_their_mean_size": 21.3}, "ωB97M(2) against ωB97M-V": {"on_each_member's_sign": {"agree": 18, "disagree": 0}, "on_each_pair's_order": {"agree": 141, "disagree": 0, "too_close_to_tell": 12}, "mean_difference": -0.278, "mean_absolute_difference_as_percent_of_the_mean_size": 5.1, "mean_absolute_difference_in_changes_between_members_as_percent_of_their_mean_size": 7.9}, "CCSD(T) against ωB97M-V": {"on_each_member's_sign": {"agree": 18, "disagree": 0}, "on_each_pair's_order": {"agree": 139, "disagree": 0, "too_close_to_tell": 14}, "mean_difference": -0.0778, "mean_absolute_difference_as_percent_of_the_mean_size": 6.4, "mean_absolute_difference_in_changes_between_members_as_percent_of_their_mean_size": 10.4}}}]}